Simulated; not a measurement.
{"formula": "BaCuNiF7", "space_group": "C2", "property": "band gap", "method": {"name": "HSE06, without phonons or spin–orbit coupling", "program": "dft", "known_error": "In our tests on 44 magnetic insulators of 3d metals, HSE06 missed the measured gap, mostly an edge of absorption, by 0.7 eV on average, and was usually too wide."}, "notes": ["Whether the gap is direct is judged in the zone of the magnetic cell, which is twice as large as the crystal's primitive cell and folds its bands.", "The remaining notes are on the crystal's structure and ground state.", "r²SCAN+U can choose the wrong magnetic order, or give one to a crystal that really has none."], "structure": {"cell": {"a": 10.702, "b": 9.785, "c": 5.472, "beta": 117.38}, "sites": [["Ba", "2a", 0, 0, 0], ["Ba", "2b", 0, 0.3637, 0.5], ["Cu", "4c", 0.1863, 0.5707, 0.1291], ["Ni", "4c", 0.1894, 0.7933, 0.6322], ["F", "2a", 0, 0.4929, 0], ["F", "2b", 0, 0.8766, 0.5], ["F", "4c", 0.1243, 0.2244, 0.2594], ["F", "4c", 0.1261, 0.6337, 0.7671], ["F", "4c", 0.1312, 0.7286, 0.2496], ["F", "4c", 0.1352, 0.1375, 0.7649], ["F", "4c", 0.2443, 0.4722, 0.469], ["F", "4c", 0.2429, 0.4056, 0.0137]], "relaxed_in": "r²SCAN+U (U = 2.4 eV on Ni)", "starting_structure": "a guess, made by putting other elements into another crystal's structure, and relaxing or resizing it with learned potentials"}, "values": {"band_gap_eV": 1.93, "gap_type": "direct", "least_direct_gap_eV": 1.93, "sizes_of_the_largest_moments_within_atomic_spheres_μB": {"Ni": 1.71, "Cu": 1.26, "F": 0.16}}, "ground_state": {"method": "r²SCAN+U", "program": "dft", "energy_above_hull_meV_per_atom": 0, "band_gap_eV": 0.87, "magnetic_order": "antiferromagnetic"}, "run_times": {"this_property": ["HSE06 single point with band energies (40 atoms, 16 k-points, bands at 4 k-points, spin-polarised): 84 s on 32 vCPUs (AMD EPYC)."]}}